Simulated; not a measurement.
{"formula": "CoNi2Pd6", "space_group": "Fmmm", "property": "relaxed structure and formation energy", "method": {"name": "r²SCAN", "program": "dft", "known_error": "On magnetic metals in our tests, it missed measured formation enthalpies by 0.08 eV per atom and volumes by 2% on average. Its competing phases and elements may have used any of our builds. Put on one zero, their energies agreed within 0.13 meV per atom in nine of ten, but about one magnetic run in fifty ended in another state."}, "notes": ["A learned potential took the relaxation's first steps, and DFT finished it. No distortion of lower symmetry was looked for, except any that an order of spins or orbitals brings, so the crystal may be unstable against one.", "The hull is built from a list of measured and predicted phases of these elements, in the same method. Most of those were relaxed by a learned potential and then loosely by DFT, which in a few left the potential's cell as it was.", "In our tests the cohesive energies of 22 transition metals missed by 0.4 eV per atom on average, and a compound carries its elements' errors in proportion.", "The states at the Fermi level are averaged over about 0.1 eV.", "A label such as Pd1 counts that element's sites, in the structure's order.", "The formation energy is relative to ferromagnetic fcc Co (lower in r²SCAN than its usual form), ferromagnetic fcc Ni and fcc Pd (ferromagnetic in r²SCAN, unlike the real metal; the moments lower that metal by about 10 meV per Pd atom).", "Our list of phases has no other structure of this formula, so none was compared.", "r²SCAN puts the magnetic metals Cr, Fe and Co too low in energy beside many of their compounds, so one that has been made can seem unstable, most of all where that element is among its competing phases. In our tests, the formation energies of CoSb, Co₂P, Zr₂Co, HfCo₂, FeGe, FeSi and Cr₃Si lay about 0.1 to 0.2 eV per atom above measured ones, but those of Pt's alloys with Cr or Fe (CrPt₃, FePt, FePt₃ and Fe₃Pt) lay about as far below.", "r²SCAN can give a metal moments that are too large, or that the real one lacks, and can choose the wrong order."], "values": {"formation_energy_eV_per_atom": -0.021, "energy_above_hull_meV_per_atom": 4, "cohesive_energy_eV_per_atom": 4.31, "band_gap_eV": 0.0, "states_at_fermi_level_per_eV_per_atom": 0.79, "unenhanced_sommerfeld_coefficient_mJ_per_K2_per_mol_of_atoms": 1.87, "density_g_per_cm3": 10.97, "volume_Å3_per_atom": 13.71, "magnetic_order": "ferromagnetic", "kind_of_order_is_decided_in_this_method": true, "net_moment_μB_per_formula_unit": 6.07, "dimensions_of_bonding": 3, "is_polar": false, "nearest_neighbours_Å": {"Ni–Pd": 2.58, "Co–Pd": 2.59}, "neighbours": {"Co": "8 Pd at 2.59 Å and 4 Ni at 2.74 Å [cuboctahedron]", "Ni": "8 Pd (6 at 2.58 and 2 at 2.59 Å), 2 Co at 2.74 Å and 2 Ni at 2.77 Å [cuboctahedron]", "Pd1": "2 Ni at 2.58 Å, 2 Co at 2.59 Å and 8 Pd (4 at 2.76, 2 at 2.80 and 2 at 2.82 Å) [cuboctahedron]", "Pd2": "3 Ni (2 at 2.58 and 1 at 2.59 Å), 1 Co at 2.59 Å and 8 Pd at 2.74 to 2.82 Å [cuboctahedron]"}, "shortest_distances_of_other_pairs_Å": {"Co–Co": 3.89}, "lowest_mixture_of_other_formulas": [{"formula": "NiPd3", "space_group": "P4/mmm", "share_of_atoms": 0.593, "formation_energy_eV_per_atom": -0.023, "structure_is_by_analogy": true}, {"formula": "Co2NiPd6", "space_group": "Fmmm", "share_of_atoms": 0.333, "formation_energy_eV_per_atom": -0.027, "structure_is_by_analogy": true}, {"formula": "CoNi", "space_group": "Pmma", "share_of_atoms": 0.074, "formation_energy_eV_per_atom": -0.024, "structure_is_from": "our own calculations"}], "energy_above_that_mixture_meV_per_atom": 4}, "structure": {"cell": {"a": 3.891, "b": 10.867, "c": 11.673}, "sites": [["Co", "4a", 0, 0, 0], ["Ni", "8i", 0, 0, 0.3346], ["Pd", "8h", 0, 0.3429, 0], ["Pd", "16m", 0, 0.1562, 0.1673]], "relaxed_in": "r²SCAN", "before_relaxation": {"source": "a guess, made by putting other elements into another crystal's structure, and relaxing or resizing it with learned potentials", "space_group": "Fmmm", "cell": {"a": 3.871, "b": 11.03, "c": 11.594}, "sites": [["Co", "4a", 0, 0, 0], ["Ni", "8i", 0, 0, 0.3341], ["Pd", "8h", 0, 0.3428, 0], ["Pd", "16m", 0, 0.1575, 0.1667]]}}, "notes_on_the_results": {"notes": ["The relaxed crystal is itself among the listed phases, one built by analogy with a form of FeNi₂Pd₆."]}, "run_times": {"relaxation_and_ground_state": ["The learned potential PET-OMat, first guess at the structure, which DFT may not use (9 atoms): 12 s on 4 vCPUs (AMD EPYC).", "r²SCAN single point, 6 runs (9 atoms): from 15 s (375 k-points, light settings) to 33 s (375 k-points, spin-polarised, light settings) on 4 vCPUs (AMD EPYC), summing to 2.6 min.", "r²SCAN single point, 12 runs (spin-polarised): from 14 s (18 atoms, 192 k-points, light settings) to 1.9 min (36 atoms, 324 k-points) on 16 vCPUs (AMD EPYC), summing to 8.5 min.", "r²SCAN relaxation, 3 runs (spin-polarised, 5 steps): from 27 s (9 atoms, 375 k-points) to 97 s (36 atoms, 80 k-points) on 16 vCPUs (AMD EPYC), summing to 3.3 min.", "r²SCAN single point (18 atoms, 192 k-points, spin-polarised, light settings): 46 s on 16 vCPUs (AMD EPYC).", "r²SCAN single point with band energies (9 atoms, 1,296 k-points, bands at 373 k-points, spin-polarised): 58 s on 16 vCPUs (AMD EPYC).", "Together these used 3.8 vCPU-hours."]}}